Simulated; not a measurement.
{"formula": "K3YSb2Te6", "space_group": "C2/m", "property": "Bader charges", "method": {"name": "r²SCAN+rVV10, with Bader's analysis of the density", "program": "our DFT code", "known_error": "In our tests on over 100 crystals, our DFT code's and VASP's mean charges of an element differed by 0.01 e in the median, and by about 0.3 e at most, in perchlorates, where our DFT code's match a calculation with all the electrons."}, "notes": ["A Bader charge is not an oxidation state: in a salt it's usually smaller, and in an alloy it also counts how the atoms share the space.", "Our own script averages the atoms' charges, and gives any maximum of the density on a bond between two like atoms of a non-metal or metalloid to those atoms.", "The values leave out spin–orbit coupling.", "The remaining notes are on the crystal's structure and ground state.", "The gap in r²SCAN+rVV10 is typically 20 to 30% too narrow, by our tests.", "With spin–orbit coupling a gap in r²SCAN+rVV10 is usually too narrow, so it needn't be nearer the real one than the gap without."], "structure": {"cell": {"a": 7.745, "b": 13.414, "c": 8.512, "beta": 107.65}, "sites": [["K", "2a", 0, 0, 0], ["K", "4g", 0, 0.3326, 0], ["Y", "2d", 0, 0.5, 0.5], ["Sb", "4h", 0, 0.1667, 0.5], ["Te", "4i", 0.2354, 0, 0.7096], ["Te", "8j", 0.237, 0.3327, 0.7091]], "relaxed_in": "r²SCAN+rVV10", "starting_structure": "a calculated one from the Alexandria database"}, "values": {"mean_charges_e": {"K": 0.78, "Y": 1.87, "Sb": 0.75, "Te": -0.95}, "mean_basin_volumes_Å3": {"K": 22.6, "Y": 16.8, "Sb": 25.1, "Te": 47.8}}, "ground_state": {"method": "r²SCAN+rVV10", "program": "our DFT code", "energy_above_hull_meV_per_atom": 2, "magnetic_order": "none"}, "run_times": {"this_property": ["Our DFT code, r²SCAN+rVV10 single point with Bader charges (12 atoms, 100 k-points): 11 s on 16 vCPUs (AMD EPYC)."]}}